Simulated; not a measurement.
{"formula": "FeGe3", "space_group": "P-1", "property": "band gap", "method": {"name": "HSE06, without phonons or spin–orbit coupling", "program": "dft", "known_error": "In our tests HSE06 closed several narrow gaps, of up to 0.3 eV, and an optical one of 0.75 eV. A zero can also be false where the real crystal has a lower symmetry."}, "notes": ["The remaining notes are on the crystal's structure and ground state.", "r²SCAN puts the magnetic metals Cr, Fe and Co too low in energy beside many of their compounds, so one that has been made can seem unstable, most of all where that element is among its competing phases.", "r²SCAN can give a metal moments that are too large, or that the real one lacks, and can choose the wrong order."], "caution": "Some of these results are doubtful; see the notes after them.", "values": {"band_gap_eV": 0.0}, "structure": {"cell": {"a": 4.669, "b": 4.696, "c": 6.341, "alpha": 83.57, "beta": 69.07, "gamma": 77.72}, "sites": [["Fe", "2i", 0.0258, 0.1053, 0.1797], ["Ge", "2i", 0.1462, 0.3629, 0.7851], ["Ge", "2i", 0.2779, 0.8314, 0.4294], ["Ge", "2i", 0.4645, 0.7647, 0.9118]], "relaxed_in": "r²SCAN", "starting_structure": "a calculated one from the Alexandria database"}, "ground_state": {"method": "r²SCAN", "program": "dft", "energy_above_hull_meV_per_atom": 277, "band_gap_eV": 0.0, "magnetic_order": "antiferromagnetic"}, "notes_on_the_results": {"notes": ["The moments change markedly in HSE06: one on Fe is 2.25 μB, against 1.19 μB in r²SCAN.", "The remaining notes are on the crystal's structure and ground state.", "Against the structure on which the magnetic orders were first compared, the lowest one's relaxation strains the crystal by up to 1.5%."]}, "run_times": {"this_property": ["HSE06 single point with band energies (16 atoms, 75 k-points, bands at 16 k-points, spin-polarised): 3.7 h on 16 vCPUs (AMD EPYC).", "HSE06 single point (16 atoms, 75 k-points, spin-polarised): 17 min on 16 vCPUs (AMD EPYC).", "Together these used 63 vCPU-hours."]}}